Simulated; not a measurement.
{"formula": "Rb2TlBiBr6", "space_group": "P2_1/c", "property": "relaxed structure and formation energy", "method": {"name": "r²SCAN+rVV10", "program": "dft"}, "notes": ["A learned potential took the relaxation's first steps, and DFT finished it. No distortion of lower symmetry was looked for, except any that an order of spins or orbitals brings, so the crystal may be unstable against one.", "The values with spin–orbit coupling rest on a further run, with no atom moved. All the others leave it out. In our tests on four compounds of Pb, formation energies lay 0.12 eV per atom below measured enthalpies on average without the coupling, and 0.03 below with it.", "The hull is built from a list of measured and predicted phases of these elements, in the same method. Most of those were relaxed by a learned potential and then loosely by DFT, which in a few left the potential's cell as it was.", "Without spin–orbit coupling, which lowers free atoms of Tl, Pb, Bi and Po, the cohesive energy is too high.", "A label such as Br1 counts that element's sites, in the structure's order.", "The formation energy is relative to bcc Rb, hcp Tl, rhombohedral Bi and solid Br₂.", "Without spin–orbit coupling, the gap in r²SCAN+rVV10 of a compound of Pb, Bi or Po can be far wider than the real one, as it is in PbTe and Bi₂Te₃.", "With spin–orbit coupling a gap in r²SCAN+rVV10 is usually too narrow, so it needn't be nearer the real one than the gap without."], "structure": {"cell": {"a": 7.603, "b": 8.627, "c": 13.452, "beta": 122.35}, "sites": [["Rb", "4e", 0.2058, 0.0969, 0.751], ["Tl", "2a", 0, 0, 0], ["Bi", "2d", 0.5, 0, 0.5], ["Br", "4e", 0.1343, 0.168, 0.4479], ["Br", "4e", 0.283, 0.7091, 0.4392], ["Br", "4e", 0.3879, 0.0395, 0.2624]], "relaxed_in": "r²SCAN+rVV10", "before_relaxation": {"source": "a calculated one from the Alexandria database", "space_group": "P2_1/c", "cell": {"a": 8.103, "b": 8.631, "c": 14.182, "beta": 124.38}, "sites": [["Rb", "4e", 0.2191, 0.0785, 0.7481], ["Tl", "2a", 0, 0, 0], ["Bi", "2d", 0.5, 0, 0.5], ["Br", "4e", 0.1565, 0.1814, 0.4458], ["Br", "4e", 0.2643, 0.7185, 0.4377], ["Br", "4e", 0.3828, 0.039, 0.2673]]}}, "values": {"formation_energy_eV_per_atom": -1.344, "energy_above_hull_meV_per_atom": 18, "cohesive_energy_eV_per_atom": 2.89, "band_gap_eV": 2.49, "gap_is_direct": true, "least_direct_gap_eV": 2.49, "density_g_per_cm3": 4.74, "volume_Å3_per_atom": 37.27, "magnetic_order": "none", "formation_energy_with_spin_orbit_eV_per_atom": -1.289, "band_gap_with_spin_orbit_eV": 1.5, "least_direct_gap_with_spin_orbit_eV": 1.5, "dimensions_of_bonding": 3, "is_polar": false, "nearest_neighbours_Å": {"Bi–Br": 2.85, "Tl–Br": 3.18, "Rb–Br": 3.4}, "neighbours": {"Rb": "8 Br at 3.40 to 4.01 Å [1 more Br at 4.57 Å]", "Tl": "6 Br (2 at 3.18, 2 at 3.23 and 2 at 3.24 Å) [TlBr₆ octahedron, angles 84 to 96°]", "Bi": "6 Br (2 at 2.85 and 4 at 2.87 Å) [BiBr₆ octahedron]", "Br1": "1 Bi at 2.87 Å, 1 Tl at 3.24 Å and 3 Rb (1 at 3.42, 1 at 3.60 and 1 at 3.86 Å)", "Br2": "1 Bi at 2.87 Å, 1 Tl at 3.23 Å and 3 Rb (1 at 3.48, 1 at 3.60 and 1 at 4.01 Å)", "Br3": "1 Bi at 2.85 Å, 1 Tl at 3.18 Å and 2 Rb at 3.40 Å"}, "lowest_mixture_of_other_formulas": [{"formula": "Rb2BiBr5", "space_group": "Pnma", "share_of_atoms": 0.8, "formation_energy_eV_per_atom": -1.464, "structure_is_by_analogy": true}, {"formula": "TlBr", "space_group": "Pm-3m", "share_of_atoms": 0.2, "formation_energy_eV_per_atom": -0.954, "structure_is_from": "the Materials Project"}], "energy_above_that_mixture_meV_per_atom": 18}, "notes_on_the_results": {"notes": ["Through its 6 Br, Tl shares corners with 6 Bi. Through its 6 Br, Bi shares corners with 6 Tl. That count leaves out Rb.", "Another structure of this formula, one from the Materials Project in space group Fm-3m, lies 68 meV per atom above the crystal.", "No moments survive from a start with parallel spins.", "The band gap is direct, at Γ."], "on_the_method": {"known_error": "On compounds with a large volume per atom in our tests, it missed measured formation enthalpies by 0.06 eV per atom and volumes by 1.7% on average. Its competing phases and elements may have used any of our builds. Put on one zero, their energies agreed within 0.13 meV per atom in nine of ten, but about one magnetic run in fifty ended in another state."}}, "run_times": {"relaxation_and_ground_state": ["The learned potential PET-MAD, first guess at the structure, which DFT may not use (20 atoms): 14 s on 4 vCPUs (AMD EPYC).", "r²SCAN+rVV10 single point (20 atoms, 12 k-points, spin-polarised): 7 s on 16 vCPUs (AMD EPYC).", "r²SCAN+rVV10 single point (20 atoms, 12 k-points): 9 s on 4 vCPUs (AMD EPYC).", "r²SCAN+rVV10 relaxation, 2 runs (20 atoms): 8 s (60 k-points, 2 steps) and 16 s (12 k-points, 7 steps) on 16 vCPUs.", "r²SCAN+rVV10 single point with band energies, 2 runs (20 atoms, 12 k-points): 5 s (bands at 11 k-points) and 14 s (bands at 55 k-points) on 16 vCPUs.", "r²SCAN+rVV10+SOC single point with band energies, 2 runs (20 atoms, 12 k-points): 39 s (bands at 10 k-points) and 41 s (with a search for the band edges over many further k-points) on 16 vCPUs (Intel Xeon).", "Together these used 36 vCPU-minutes."]}}